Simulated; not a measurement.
{"formula": "SrMoO3", "space_group": "P-1", "property": "quasiparticle band gap", "method": {"name": "G₀W₀ from r²SCAN, without phonons or spin–orbit coupling", "program": "VASP 6.6.1", "known_error": "We have no test on such magnets, and in our tests on 16 magnetic insulators of 3d metals, G₀W₀ from r²SCAN missed the measured gap, mostly an optical one, by 0.35 eV on average and by 1.1 at worst, and was usually too narrow, but in one more, which r²SCAN leaves nearly without a gap, it was 2.3 eV too narrow."}, "notes": ["The remaining notes are on the crystal's structure and ground state.", "The gap in r²SCAN+U may be too narrow, but a U on Mo or W can also open a gap in a crystal that is really a metal.", "r²SCAN+U can choose the wrong magnetic order, or give one to a crystal that really has none.", "With a U, an order of the d orbitals can distort a crystal far more than it really does."], "values": {"band_gap_eV": null}, "structure": {"cell": {"a": 5.613, "b": 5.619, "c": 5.651, "alpha": 119.44, "beta": 91.23, "gamma": 118.53}, "sites": [["Sr", "2i", 0.2481, 0.4991, 0.7471], ["Mo", "1a", 0, 0, 0], ["Mo", "1f", 0.5, 0, 0.5], ["O", "2i", 0.2064, 0.9775, 0.271], ["O", "2i", 0.2263, 0.4911, 0.2843], ["O", "2i", 0.3131, 0.0542, 0.8034]], "relaxed_in": "r²SCAN+U (U = 2.7 eV on Mo)", "starting_structure": "a calculated one from the Alexandria database"}, "ground_state": {"method": "r²SCAN+U", "program": "our DFT code", "energy_above_hull_meV_per_atom": 0, "band_gap_eV": 1.01, "magnetic_order": "antiferromagnetic"}, "notes_on_the_results": {"notes": ["G₀W₀ gives no result, since VASP's run in r²SCAN ended with no gap, and so would screen the crystal as a metal.", "The remaining notes are on the crystal's structure and ground state.", "The crystal's relaxation began in space group C2/m with 10 atoms in the primitive cell, and didn't keep that symmetry."]}, "run_times": {"this_property": ["VASP, ground state for G₀W₀, unfinished (20 atoms, 2×2×2 k-mesh): 3.5 min on 16 vCPUs (AMD EPYC)."]}}